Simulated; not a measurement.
{"formula": "Mn", "space_group": "I-43m", "property": "a calculation that gave no result", "of": {"calculation": "the phonons' Boltzmann equation", "settings": {"functional": "r2SCAN", "temperature": 300, "grain": 100}}, "method": {"name": "the phonons' Boltzmann equation, for the crystal as relaxed in r²SCAN", "program": "dft"}, "notes": ["The remaining notes are on the crystal's structure and ground state.", "A real form can lie above another if it is made at high pressure or temperature. DFT can also misrank two forms, as r²SCAN puts rutile above anatase, and hcp Co above bcc.", "r²SCAN can give a metal moments that are too large, or that the real one lacks, and can choose the wrong order.", "r²SCAN's large moments on Mn made several metals' volumes over 5% too large in our tests."], "caution": "The crystal's structure or ground state is in some doubt; see the notes after the results.", "structure": {"cell": {"a": 9.396}, "sites": [["Mn", "2a", 0, 0, 0], ["Mn", "8c", 0.1697, 0.1697, 0.1697], ["Mn", "24g", 0.0966, 0.0966, 0.7103], ["Mn", "24g", 0.1417, 0.1417, 0.4574]], "relaxed_in": "r²SCAN", "starting_structure": "a measured one from the Crystallography Open Database"}, "ground_state": {"method": "r²SCAN", "program": "dft", "energy_above_hull_meV_per_atom": 119, "magnetic_order": "ferrimagnetic"}, "notes_on_the_results": {"notes": ["The conductivity isn't settled, since in 2 of the first 2 pairs of displaced supercells the electrons settled with other magnetic moments than the crystal's at rest. The supercells have other k-points and another smearing than the ground state, which can change a metal's moments too.", "The remaining notes are on the crystal's structure and ground state.", "Its volume ends 17% larger than in the measured structure from which it began, which is beyond the usual error.", "Another structure of this formula, in space group Im-3m, lies 119 meV per atom below the crystal."]}, "run_times": {"this_calculation": ["Drawing of randomly displaced supercells: 2 s on 4 vCPUs (Intel Xeon).", "r²SCAN single point, 2 runs (145 atoms, 12 k-points, spin-polarised): 78 to 85 min each on 32 vCPUs (AMD EPYC).", "r²SCAN single point, 2 runs (87 atoms, 18 k-points, spin-polarised): 16 to 26 min each on 16 vCPUs (AMD EPYC).", "Together these used 98 vCPU-hours."]}}